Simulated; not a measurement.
{"formula": "LaH2", "space_group": "Fm-3m", "property": "relaxed structure and ground state", "method": {"name": "MS2", "program": "VASP 6.6.1", "in_general": "The crystal is relaxed with density functional theory in VASP, a plane-wave PAW code, using MS2, a meta-GGA functional, with spin. DFT starts from a learned potential's guess (PET-MAD or PET-OMat) where that lies near the starting structure, and from the starting structure too where the guess goes far. A few collinear magnetic orders are tried wherever a moment survives, and the relaxation keeps the starting symmetry unless such an order lowers it. All this is at 0 K, for perfectly ordered crystals, without zero-point energy, spin–orbit coupling, a Hubbard U or long-range dispersion forces. VASP gives the energies, forces and stresses, and our own optimiser moves the atoms and the cell, with the stress corrected for the finite cutoff. In our tests, runs on one structure settled in states up to 0.17 eV per atom apart, and volumes were up to 8% too small."}, "values": {"volume_Å3_per_atom": 14.88, "density_g_per_cm3": 5.24, "formation_energy_eV_per_atom": -0.743, "band_gap_eV": 0.0, "magnetic_order": "none"}, "structure": {"cell": {"a": 5.631}, "sites": [["La", "4a", 0, 0, 0], ["H", "8c", 0.25, 0.25, 0.25]], "relaxed_in": "MS2", "starting_structure": "a measured one from the Crystallography Open Database", "before_relaxation": {"space_group": "Fm-3m", "cell": {"a": 5.658}, "sites": [["La", "4a", 0, 0, 0], ["H", "8c", 0.25, 0.25, 0.25]]}}, "measured": ["Measured at an unlisted temperature: a = 5.658 Å (Zeitschrift für Physikalische Chemie (Frankfurt Am Main) 114, 45, 1979; COD 1538926). The relaxed volume is 1.4% smaller."], "notes_on_the_results": {"notes": ["Relaxed LaH₂: space group Fm-3m, 3 atoms in the primitive cell, 14.88 Å³ per atom, 5.24 g/cm³", "Neighbours: La has 8 H at 2.44 Å and 12 La at 3.98 Å [LaH₈ cube]. H has 4 La at 2.44 Å.", "Formation energy: −0.743 eV per atom, from double hcp La (space group P6_3/mmc) and H₂ molecules.", "Magnetism: no moments. Weak ones appear on a coarse mesh of k-points, but not on the finest.", "Band gap (MS2): none, so it is a metal. The density of states at the Fermi level, averaged over about 0.1 eV, is 0.31 per eV per atom."]}, "run_times": {"this_calculation": ["VASP, MS2 single point, 3 runs (3 atoms, light settings): from 22 s (5×5×5 k-mesh, spin-polarised) to 35 s (8×8×8 k-mesh, spin-polarised) on 4 vCPUs, summing to 81 s.", "The learned potential PET-OMat, finite-difference Hessian to precondition DFT's relaxation, 3 runs (3 atoms): 6 to 10 s each on 4 vCPUs, summing to 25 s.", "VASP, MS2 relaxation, 3 runs (3 atoms, spin-polarised, 3 steps): from 69 s (432 k-points) to 2.8 min (14×14×14 k-mesh) on 4 vCPUs, summing to 5.2 min.", "VASP, MS2 single point with band energies (3 atoms, 1,024 k-points, bands at 96 k-points): 35 s on 4 vCPUs (Intel Xeon).", "Together these used 30 vCPU-minutes."]}}